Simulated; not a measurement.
{"property": "hyperfine couplings of a paramagnetic defect, as ESR and ENDOR would see them", "host": "zinc-blende GaP", "formula": "GaP", "defect": "a vacancy of P", "symbol": "v_P", "charge": 0, "spin_S": "1/2", "method": "Every coupling is calculated by DFT, and not measured, in the plane-wave PAW program VASP 6.6.1 (a patched build), with the tensors as in Szász, Hornos, Marsman and Gali (Phys. Rev. B 88, 075202). Each is under its method's name: the screened hybrid HSE06; DD-PBE0, an unscreened hybrid with a share of 1/ε∞ = 0.107 of exact exchange (with ε∞ from r²SCAN in our DFT code); the meta-GGA r²SCAN; or the GGA PBEsol. With less exact exchange a trapped carrier tends to spread further. The cell has 216 sites, on r²SCAN's lattice from our DFT code, with one mean-value k-point, a cutoff of 280 eV and the PAW files Ga_GW and P_GW. The starting structure and the spin came from an earlier search over sites, shapes and spins, in r²SCAN and HSE06 in our DFT code. HSE06 relaxed it at that spin, aiming at forces under 0.05 eV/Å. Each method was then made self-consistent at that one structure and spin, from HSE06's orbitals. To show the one k-point's error, which is probably smaller in the hybrids, PBEsol was also run on a 2×2×2 Monkhorst–Pack mesh. It leaves out the frozen core's polarisation at Ga and P. No quadrupole coupling is given for Ga, as the field gradient there depends too much on the PAW file or on spin–orbit coupling. The calculation is scalar-relativistic, with no spin–orbit coupling, and so has no g shift and no orbital term. It has no vibrations either. Nuclear spins, moments and abundances are from EasySpin's table, after Stone (IAEA INDC(NDS)-0658 and 0650).", "lab_check": "For nuclei other than transition-metal guests' own, the method passed its check against 73 measured couplings of 45 centres: HSE06's median error in a coupling's size was 7%, with 65 within 30%. DD-PBE0's was 7%, r²SCAN's 10% and PBEsol's 19%. HSE06's median error in 16 measured quadrupole couplings' sizes was 8%, and 58 of 71 centres had the point group of their source's model. Signs weren't checked, and many of the measured values were read from abstracts or from others' tables. Another 8 measured centres have no finished calculation.", "known_error": "In tests in HSE06 on a few centres, the largest coupling of the atom with the most spin changed by up to 7% in a cell twice as large (5 centres, in SiC, AlN, Si₃N₄ and HfO₂), by up to 3% with a higher cutoff and finer grids (9 centres), and by under 1% when relaxed further (10). In the first two of those tests, weaker couplings changed by up to 11% and 6%. All of those were at the Γ point. For five more centres in smaller cells of InGaZnO₄, In₂O₃ and ZnO, three of them at a mean-value point, the higher cutoff and finer grids changed none by over 4%. In narrower gaps the spin reaches further, and the errors are larger: for Se⁺ in Si, in PBEsol, 512 sites on a mesh changed the nearest Si's coupling by about 20%, and a weaker one by over a factor of two. Each PAW file was tested on a few small radicals or free ions, against all-electron X2C in PySCF in the same functional, with the coupling's operator by our own code. Each isotope below has VASP's error in a for the worst test with s-like spin, and for the worst with pure p or d spin, whose a comes from polarisation alone, where there was such a test. Those errors are percentages of the all-electron HSE06 value, and a positive one lies on the side away from zero. With p or d spin, much of r²SCAN's and PBEsol's difference from HSE06 in a is this error in the core's treatment, so b and the atoms' spins compare the functionals more fairly. The field gradients weren't tested in that way. Quadrupole couplings of B, Zn, Ga, Ge and In may be somewhat off. Searching 61 defects again, with three times the random moves, found a lower state at 7 of their 183 stable charges (4%).", "definitions": "Couplings are for H = S·A·I, with the state's whole spin S, and include the sign of the isotope's magnetic moment. The isotropic part a is the contact term. The axial part b is half of the dipolar principal value of largest size, so an axial tensor has a + 2b along its axis and a − b across it. At g = 2, 28.0 MHz splits a line by 1 mT. Vzz is the electric field gradient's principal value of largest size, and η is |Vxx − Vyy|/|Vzz|. In the methods other than HSE06, b and Vzz are from the principal values whose axes lie nearest to HSE06's. An atom's spin is the net spin, in electrons, of all the space that is nearer to it than to any other atom, so a vacancy's is shared among its neighbours. The parts by angular momentum are those within its PAW sphere, which misses much of a diffuse orbital and can take in some of a neighbour's. Places are in Å from the defect's middle. They and the axes are in the Cartesian frame of the primitive cell below. A small v is a vacancy.", "notes": ["In the search this charge was never the lowest, at any Fermi level in the gap, so it would be seen only out of equilibrium, as after light or irradiation."], "structure_in_HSE06": {"in_words": "A 4-fold site of P is empty.", "atoms_as_element_x_y_z_spin": ["Ga 1.35 1.08 -1.08 0.07", "Ga 1.38 -1.09 1.09 0.13", "Ga -1.41 1.24 1.22 0.17", "Ga -1.41 -1.22 -1.24 0.17"]}, "spin_on_all_atoms_by_element": {"HSE06": {"Ga": 0.65, "P": 0.35}, "DD-PBE0": {"Ga": 0.63, "P": 0.37}, "r²SCAN": {"Ga": 0.63, "P": 0.37}, "PBEsol": {"Ga": 0.61, "P": 0.39}, "PBEsol on the mesh": {"Ga": 0.61, "P": 0.39}}, "isotopes": {"⁶⁹Ga": {"I": "3/2", "γ/2π_MHz/T": 10.248, "Q_barn": 0.171, "natural_abundance_percent": 60.108, "tests_on_radicals": {"with s-like spin": {"all_electron_a_in_HSE06_MHz": 1783, "VASP's_error_percent": {"HSE06": 1, "r²SCAN": -4, "PBEsol": 1}}, "with pure p spin": {"all_electron_a_in_HSE06_MHz": -310, "VASP's_error_percent": {"HSE06": 6, "r²SCAN": 39, "PBEsol": 2}}, "VASP's_error_in_b_in_HSE06_percent": 3}}, "³¹P": {"I": "1/2", "γ/2π_MHz/T": 17.251, "natural_abundance_percent": 100.0, "tests_on_radicals": {"with s-like spin": {"all_electron_a_in_HSE06_MHz": 1159, "VASP's_error_percent": {"HSE06": 2, "r²SCAN": -4, "PBEsol": 3}}, "with pure p spin": {"all_electron_a_in_HSE06_MHz": 131, "VASP's_error_percent": {"HSE06": 14, "r²SCAN": -21, "PBEsol": 31}}, "VASP's_error_in_b_in_HSE06_percent": -1}}}, "about_the_shells": "No symmetry was imposed on the runs. The approximate point group has those of the crystal's operations that keep the nearby atoms within 0.07 Å (0.2 Å in a flexible network, if its bonds match), and the main spins and their couplings within 15%, in HSE06 or on a mesh if one was run. Spins and tensors are averaged over it, since the supercell and its k-point often have less symmetry than the defect. Where they split like nuclei by more than that, the group found is too low. A shell is the nuclei of one element that lie about as far from the defect's middle and whose principal values match within about 5% of the largest, by symmetry or by chance. Its values are their mean, and its place, neighbours and axis are those of one of them. Only the defect's own atoms, those with the most spin and the most strongly coupled are given, and none that lies nearly as close to the defect's image in the next cell. The values are for one frozen structure, whose spin can be gathered on fewer atoms than ESR finds. A real centre that hops or tunnels between like distortions shows their average, and one on another of the host's sites may differ.", "approximate_point_group": "Cs", "shells": [{"nucleus": "⁶⁹Ga", "count": 1, "place_Å": "1.38 -1.09 1.09", "from_the_nearest_atom_with_the_most_spin_Å": 3.64, "neighbours": "3 P at 2.38 to 2.48 Å", "spin_on_each_atom": {"HSE06": 0.13, "DD-PBE0": 0.126, "r²SCAN": 0.13, "PBEsol": 0.126, "PBEsol on the mesh": 0.096}, "spin_in_its_sphere_in_HSE06": {"s": 0.049, "p": 0.054, "d": 0.006}, "isotropic_a_MHz": {"PBEsol": 825, "PBEsol on the mesh": 570}, "axial_b_MHz": {"HSE06": 24.3, "DD-PBE0": 22.8, "r²SCAN": 25.6, "PBEsol": 21.0, "PBEsol on the mesh": 16.7}, "principal_values_in_HSE06_MHz": [832, 761, 756], "axis_of_b_in_HSE06": "0.30 -0.67 0.67"}, {"nucleus": "⁶⁹Ga", "count": 2, "role": "the one with the most spin in HSE06", "place_Å": "-1.41 1.24 1.22", "neighbours": "3 P at 2.35 to 2.41 Å", "spin_on_each_atom": {"HSE06": 0.171, "DD-PBE0": 0.158, "r²SCAN": 0.165, "PBEsol": 0.143, "PBEsol on the mesh": 0.148}, "spin_in_its_sphere_in_HSE06": {"s": 0.04, "p": 0.078, "d": 0.004}, "isotropic_a_MHz": {"HSE06": 628, "DD-PBE0": 602, "r²SCAN": 621, "PBEsol": 561, "PBEsol on the mesh": 583}, "axial_b_MHz": {"HSE06": 32.6, "DD-PBE0": 30.4, "r²SCAN": 32.9, "PBEsol": 26.8, "PBEsol on the mesh": 27.5}, "principal_values_in_HSE06_MHz": [693, 598, 592], "axis_of_b_in_HSE06": "-0.47 0.60 0.64"}, {"nucleus": "⁶⁹Ga", "count": 1, "caution": "Some of these results are doubtful; see the notes after them.", "place_Å": "1.35 1.08 -1.08", "from_the_nearest_atom_with_the_most_spin_Å": 3.59, "neighbours": "3 P at 2.39 to 2.49 Å", "spin_on_each_atom": {"HSE06": 0.067, "DD-PBE0": 0.065, "r²SCAN": 0.059, "PBEsol": 0.061, "PBEsol on the mesh": 0.082}, "spin_in_its_sphere_in_HSE06": {"s": 0.018, "p": 0.023, "d": 0.009}, "isotropic_a_MHz": {"HSE06": 293, "DD-PBE0": 281, "r²SCAN": 282, "PBEsol": 242, "PBEsol on the mesh": 444}, "axial_b_MHz": {"HSE06": 14.7, "DD-PBE0": 13.2, "r²SCAN": 14.7, "PBEsol": 10.9, "PBEsol on the mesh": 13.7}, "principal_values_in_HSE06_MHz": [323, 279, 278], "axis_of_b_in_HSE06": "-0.06 -0.71 0.71", "notes_on_the_results": {"caution": ["Between the one k-point and the mesh, PBEsol differs by over a third in this shell's largest hyperfine coupling, so every method is rough there."]}}, {"nucleus": "³¹P", "count": 2, "place_Å": "2.74 0.02 2.70", "from_the_nearest_atom_with_the_most_spin_Å": 4.57, "neighbours": "4 Ga at 2.35 to 2.38 Å", "spin_on_each_atom": {"HSE06": 0.038, "DD-PBE0": 0.039, "r²SCAN": 0.041, "PBEsol": 0.041, "PBEsol on the mesh": 0.033}, "spin_in_its_sphere_in_HSE06": {"s": 0.005, "p": 0.018, "d": 0.001}, "isotropic_a_MHz": {"HSE06": 95.2, "DD-PBE0": 93.6, "r²SCAN": 102, "PBEsol": 97.5, "PBEsol on the mesh": 77.9}, "axial_b_MHz": {"HSE06": 11.8, "DD-PBE0": 12.0, "r²SCAN": 12.3, "PBEsol": 11.9, "PBEsol on the mesh": 10.4}, "principal_values_in_HSE06_MHz": [119, 84.2, 82.5], "axis_of_b_in_HSE06": "0.64 0.42 0.64"}, {"nucleus": "³¹P", "count": 2, "place_Å": "-2.75 0.02 -2.72", "from_the_nearest_atom_with_the_most_spin_Å": 2.35, "neighbours": "4 Ga at 2.35 to 2.37 Å", "spin_on_each_atom": {"HSE06": 0.039, "DD-PBE0": 0.039, "r²SCAN": 0.04, "PBEsol": 0.038, "PBEsol on the mesh": 0.037}, "spin_in_its_sphere_in_HSE06": {"s": 0.004, "p": 0.017, "d": 0.002}, "isotropic_a_MHz": {"HSE06": 78.2, "DD-PBE0": 75.1, "r²SCAN": 83.4, "PBEsol": 74.7, "PBEsol on the mesh": 64.8}, "axial_b_MHz": {"HSE06": 12.1, "DD-PBE0": 12.0, "r²SCAN": 12.1, "PBEsol": 11.2, "PBEsol on the mesh": 11.7}, "principal_values_in_HSE06_MHz": [102, 67.2, 65.0], "axis_of_b_in_HSE06": "0.66 -0.42 0.63"}, {"nucleus": "³¹P", "count": 2, "place_Å": "-2.74 -0.02 2.71", "from_the_nearest_atom_with_the_most_spin_Å": 2.36, "neighbours": "4 Ga at 2.35 to 2.37 Å", "spin_on_each_atom": {"HSE06": 0.036, "DD-PBE0": 0.036, "r²SCAN": 0.036, "PBEsol": 0.033, "PBEsol on the mesh": 0.036}, "spin_in_its_sphere_in_HSE06": {"s": 0.003, "p": 0.017, "d": 0.001}, "isotropic_a_MHz": {"HSE06": 59.9, "DD-PBE0": 54.6, "r²SCAN": 64.2, "PBEsol": 49.3, "PBEsol on the mesh": 61.0}, "axial_b_MHz": {"HSE06": 11.8, "DD-PBE0": 11.7, "r²SCAN": 11.8, "PBEsol": 10.8, "PBEsol on the mesh": 10.9}, "principal_values_in_HSE06_MHz": [83.5, 48.9, 47.3], "axis_of_b_in_HSE06": "0.68 0.37 -0.64"}, {"nucleus": "³¹P", "count": 2, "place_Å": "2.72 -0.03 -2.69", "from_the_nearest_atom_with_the_most_spin_Å": 4.54, "neighbours": "4 Ga at 2.35 to 2.39 Å", "spin_on_each_atom": {"HSE06": 0.027, "DD-PBE0": 0.026, "r²SCAN": 0.028, "PBEsol": 0.025, "PBEsol on the mesh": 0.03}, "spin_in_its_sphere_in_HSE06": {"s": 0.003, "p": 0.014, "d": 0.001}, "isotropic_a_MHz": {"PBEsol": 50.8, "PBEsol on the mesh": 71.8}, "axial_b_MHz": {"HSE06": 9.05, "DD-PBE0": 9.0, "r²SCAN": 9.06, "PBEsol": 8.49, "PBEsol on the mesh": 9.27}, "principal_values_in_HSE06_MHz": [79.2, 52.5, 51.7], "axis_of_b_in_HSE06": "0.67 -0.34 -0.66"}, {"nucleus": "⁶⁹Ga", "count": 2, "place_Å": "-4.09 4.09 1.37", "from_the_nearest_atom_with_the_most_spin_Å": 3.92, "neighbours": "4 P at 2.36 to 2.37 Å", "spin_on_each_atom": {"HSE06": 0.014, "DD-PBE0": 0.014, "r²SCAN": 0.013, "PBEsol": 0.014, "PBEsol on the mesh": 0.012}, "spin_in_its_sphere_in_HSE06": {"s": 0.004, "p": 0.007, "d": 0.002}, "isotropic_a_MHz": {"HSE06": 59.3, "DD-PBE0": 60.7, "r²SCAN": 58.7, "PBEsol": 63.6, "PBEsol on the mesh": 52.9}, "axial_b_MHz": {"HSE06": 3.52, "DD-PBE0": 3.48, "r²SCAN": 3.64, "PBEsol": 3.39, "PBEsol on the mesh": 3.06}, "principal_values_in_HSE06_MHz": [66.3, 56.2, 55.3], "axis_of_b_in_HSE06": "-0.45 0.42 0.79"}], "agreement_between_methods": {"about": "Each is against HSE06. The overlap is 1 − Σ|s − s′|/Σ(|s| + |s′|) over all atoms, and is 1 where their spins are the same. The counts and the mean are over the shells above that have a principal value of 5 MHz or more in HSE06, and the mean is of the changes' sizes, in the principal value whose axis lies nearest to that of HSE06's largest.", "DD-PBE0": {"overlap_of_the_atoms'_spins": 0.97, "shells_with_the_same_sign_of_a": "8 of 8", "same_strongest_shell": true, "mean_change_in_the_largest_principal_value_percent": 4}, "r²SCAN": {"overlap_of_the_atoms'_spins": 0.98, "shells_with_the_same_sign_of_a": "8 of 8", "same_strongest_shell": true, "mean_change_in_the_largest_principal_value_percent": 4}, "PBEsol": {"overlap_of_the_atoms'_spins": 0.92, "shells_with_the_same_sign_of_a": "8 of 8", "same_strongest_shell": true, "mean_change_in_the_largest_principal_value_percent": 10}}, "host_crystal": {"space_group": "F-43m", "primitive_cell_Å": ["2.7260 -2.7260 0.0000", "-2.7260 0.0000 -2.7260", "2.7260 2.7260 0.0000"], "supercell_matrix": [[-3, -6, -3], [-3, 0, 3], [-3, 0, -3]], "nearest_image_Å": 16.4}, "run_times": ["a rough start in PBEsol or PBEsol+U, an HSE06 relaxation, and the couplings in HSE06 and then in the three other methods, and in PBEsol on a mesh, in VASP (215 atoms): 4,498 s on 32 vCPUs (AMD EPYC)."]}